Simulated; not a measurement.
{"formula": "YW2MoO8", "space_group": "P2/c", "property": "Bader charges", "method": {"name": "r²SCAN+U (U = 3 eV on W and 2.7 eV on Mo), with Bader's analysis of the density", "program": "our DFT code", "known_error": "In our tests on over 100 crystals, our DFT code's and VASP's mean charges of an element differed by 0.01 e in the median, and by about 0.3 e at most, in perchlorates, where our DFT code's match a calculation with all the electrons."}, "notes": ["Sites are numbered by element in the order of the structure's list, and are given only where an element's atoms differ by 0.05 e or more.", "A Bader charge is not an oxidation state: in a salt it's usually smaller, and in an alloy it also counts how the atoms share the space.", "Our own script averages the atoms' charges, and gives any maximum of the density on a bond between two like atoms of a non-metal or metalloid to those atoms.", "The values leave out spin–orbit coupling.", "The remaining notes are on the crystal's structure and ground state.", "The gap in r²SCAN+U may be too narrow, but a U on Mo or W can also open a gap in a crystal that is really a metal.", "The magnetic orders were compared without spin–orbit coupling, which is strong on W, and can change which is lowest.", "r²SCAN+U can choose the wrong magnetic order, or give one to a crystal that really has none."], "caution": "The crystal's structure or ground state is in some doubt; see the notes after the results.", "values": {"mean_charges_e": {"Y": 2.28, "W": 2.88, "Mo": 2.04, "O": -1.26}, "charges_of_unlike_sites_e": {"O1": -1.26, "O2": -1.24, "O3": -1.25, "O4": -1.29}, "mean_basin_volumes_Å3": {"Y": 12.2, "W": 9.9, "Mo": 12.7, "O": 12.9}}, "structure": {"cell": {"a": 5.288, "b": 5.681, "c": 10.953, "beta": 116.24}, "sites": [["Y", "2e", 0, 0.1771, 0.25], ["W", "4g", 0.2418, 0.3391, 0.9959], ["Mo", "2f", 0.5, 0.834, 0.25], ["O", "4g", 0.1699, 0.3991, 0.6131], ["O", "4g", 0.2487, 0.1208, 0.1239], ["O", "4g", 0.271, 0.1363, 0.8631], ["O", "4g", 0.3282, 0.3861, 0.4073]], "relaxed_in": "r²SCAN+U (U = 3 eV on W and 2.7 eV on Mo)", "starting_structure": "a calculated one from the Materials Project"}, "ground_state": {"method": "r²SCAN+U", "program": "our DFT code", "energy_above_hull_meV_per_atom": 63, "magnetic_order": "antiferromagnetic", "kind_of_order_is_decided_in_this_method": false}, "notes_on_the_results": {"notes": ["The remaining notes are on the crystal's structure and ground state.", "Learned potentials relaxed some other structures of this formula and put them higher, and DFT didn't calculate them, so one may still be lower.", "A U works against bonds between atoms of Mo or W, and favours moments in their place: in our tests with r²SCAN, it removed the pairs of MoO₂'s measured structure, and took the real La₂Mo₂O₇ from 9 to 67 meV per atom above the hull. Here such atoms have moments and lie near enough to bond, so those moments, the structure and any gap may be false, and the crystal may seem more stable than it is."]}, "run_times": {"this_property": ["Our DFT code, r²SCAN+U single point with Bader charges (48 atoms, 64 k-points, spin-polarised): 63 s on 16 vCPUs (AMD EPYC)."]}}